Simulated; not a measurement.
{"formula": "ScHf2AlC", "space_group": "P4/mmm", "property": "plasma frequency and Fermi velocity", "method": {"name": "r²SCAN", "program": "The DFT code and BoltzTraP2 26.3.1", "known_error": "In our tests on 28 metals, its plasma frequencies missed the measured ones by 13% in the median and were mostly too high, most of all in the magnets Fe and FeSn, at 1.7 and 2.6 times the measured."}, "notes": ["BoltzTraP2 interpolated the bands from 224 irreducible k-points. The sums over the Fermi surface are at 300 K, without spin–orbit coupling. The plasma frequency is Drude's, unscreened. All electrons are taken to have one mean free path λ, which isn't calculated. Correlations that make electrons heavier are left out."], "structure": {"cell": {"a": 4.458, "c": 4.445}, "sites": [["Sc", "1a", 0, 0, 0], ["Hf", "2e", 0, 0.5, 0.5], ["Al", "1c", 0.5, 0.5, 0], ["C", "1b", 0, 0, 0.5]], "relaxed_in": "r²SCAN", "starting_structure": "a calculated one from the Alexandria database"}, "values": {"plasma_frequency_eV": 3.95, "rms_fermi_velocity_1e5_m_per_s": 5.1, "resistivity_times_mean_free_path_1e-16_ohm_m2": 16.2, "lowest_plasma_frequency_eV": 3.9, "highest_plasma_frequency_eV": 4.04, "resistivity_times_mean_free_path_along_best_axis_1e-16_ohm_m2": 15.6, "resistivity_times_mean_free_path_along_worst_axis_1e-16_ohm_m2": 16.5}, "ground_state": {"method": "r²SCAN", "program": "dft", "energy_above_hull_meV_per_atom": 77, "magnetic_order": "none"}, "notes_on_the_results": {"notes": ["The plasma frequency is 3.90 eV in the ab plane and 4.04 along c, with a root mean square of 3.95. On their own k-mesh, these sums have 0.40 states per eV and atom at the Fermi level.", "The resistivity times λ is 16.5 × 10⁻¹⁶ Ω m² in the ab plane and 15.6 along c, with a harmonic mean of 16.2."]}, "run_times": {"this_property": ["r²SCAN single point with band energies, 3 runs (5 atoms, 490 k-points): from 10 s (bands at 100 k-points) to 14 s (bands at 320 k-points) on 4 vCPUs (AMD EPYC), summing to 35 s.", "BoltzTraP2, band interpolation and Boltzmann transport, 2 runs (5 atoms, 3 bands): 3 s (100 irreducible k-points) and 3 s (224 irreducible k-points) on 4 vCPUs (AMD EPYC).", "Together these used 2.7 vCPU-minutes."]}}